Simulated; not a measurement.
{"series": "dissociative adsorption, as the crystal changes (reaction: Si₂H₆(g) → Si₂H₅* + H*; face: (001)-2×1; cover of the other sites: none; strain: that of growth on Ge; at the two atoms of one dimer (bare Ge and bare Ge))", "what_changes": "the crystal", "about": "These values are gathered from the members' own records, and the series may have further members that aren't given here. A pair of members is compared in the methods that have both. The methods disagree on it if two put it in opposite orders, each by more than any stated margin, and it's otherwise too close to tell if one is within that margin. Signs are counted likewise. A percentage is null where the mean size is within the margin. Agreement between methods doesn't show that they're right.", "quantities": [{"quantity": "the barrier from the lowest earlier minimum on the surface to the saddle, in eV", "methods_and_checks": ["Plane-wave PAW DFT on slabs in the DFT code, with no zero-point terms. A learned potential proposed the structures, r²SCAN+rVV10 converged them, and any other method is a single point on those. This sort of step missed our check against measurements. Against 3 measured activation energies of hydrides' and HCl's sticking on Si(001) and Ge(001), with zero-point terms added and the lowest of our mechanisms for each, r²SCAN+rVV10 was off by 0.33 eV on average (98% of their mean size), and too low in each. On the same structures the error was 0.26 eV (77%) in HSE06-D3(BJ), 0.21 eV (62%) in rev-vdW-DF2, 0.19 eV (57%) in RPBE. An apparent activation energy of sticking is only a rough measure of the saddle's energy from the gas. RPBE has no dispersion term, so can put a state that dispersion binds, as it does a large adsorbed molecule, far too high. The methods' agreement is therefore also counted without it."], "members": [{"member": "Ge", "r²SCAN+rVV10": 0.49, "HSE06-D3(BJ)": 0.63, "rev-vdW-DF2": 0.57, "RPBE": 0.33}, {"member": "Ge₀.₈₇₅Sn₀.₁₂₅", "r²SCAN+rVV10": 0.48, "HSE06-D3(BJ)": 0.61, "rev-vdW-DF2": 0.61, "RPBE": 0.49}], "agreement": {"margin": 0.03, "all methods but RPBE": {"on_each_member's_sign": {"agree": 2, "disagree": 0}, "on_each_pair's_order": {"agree": 0, "disagree": 0, "too_close_to_tell": 1}}, "all methods": {"on_each_member's_sign": {"agree": 2, "disagree": 0}, "on_each_pair's_order": {"agree": 0, "disagree": 0, "too_close_to_tell": 1}}, "HSE06-D3(BJ) against r²SCAN+rVV10": {"on_each_member's_sign": {"agree": 2, "disagree": 0}, "on_each_pair's_order": {"agree": 0, "disagree": 0, "too_close_to_tell": 1}, "mean_difference": 0.135, "mean_absolute_difference_as_percent_of_the_mean_size": 27.8, "mean_absolute_difference_in_changes_between_members_as_percent_of_their_mean_size": null}, "rev-vdW-DF2 against r²SCAN+rVV10": {"on_each_member's_sign": {"agree": 2, "disagree": 0}, "on_each_pair's_order": {"agree": 0, "disagree": 0, "too_close_to_tell": 1}, "mean_difference": 0.105, "mean_absolute_difference_as_percent_of_the_mean_size": 21.6, "mean_absolute_difference_in_changes_between_members_as_percent_of_their_mean_size": null}, "RPBE against r²SCAN+rVV10": {"on_each_member's_sign": {"agree": 2, "disagree": 0}, "on_each_pair's_order": {"agree": 0, "disagree": 0, "too_close_to_tell": 1}, "mean_difference": -0.075, "mean_absolute_difference_as_percent_of_the_mean_size": 17.5, "mean_absolute_difference_in_changes_between_members_as_percent_of_their_mean_size": null}}}, {"quantity": "the largest rise on the whole way from the reactants to the products, any desorption included, in eV", "methods_and_checks": ["Plane-wave PAW DFT on slabs in the DFT code, with no zero-point terms. A learned potential proposed the structures, r²SCAN+rVV10 converged them, and any other method is a single point on those. This sort of step missed our check against measurements. Against 3 measured activation energies of hydrides' and HCl's sticking on Si(001) and Ge(001), with zero-point terms added and the lowest of our mechanisms for each, r²SCAN+rVV10 was off by 0.33 eV on average (98% of their mean size), and too low in each. On the same structures the error was 0.26 eV (77%) in HSE06-D3(BJ), 0.21 eV (62%) in rev-vdW-DF2, 0.19 eV (57%) in RPBE. An apparent activation energy of sticking is only a rough measure of the saddle's energy from the gas. RPBE has no dispersion term, so can put a state that dispersion binds, as it does a large adsorbed molecule, far too high. The methods' agreement is therefore also counted without it."], "members": [{"member": "Ge", "r²SCAN+rVV10": 0.49, "HSE06-D3(BJ)": 0.63, "rev-vdW-DF2": 0.57, "RPBE": 0.72}, {"member": "Ge₀.₈₇₅Sn₀.₁₂₅", "r²SCAN+rVV10": 0.48, "HSE06-D3(BJ)": 0.61, "rev-vdW-DF2": 0.61, "RPBE": 0.78}], "agreement": {"margin": 0.03, "all methods but RPBE": {"on_each_member's_sign": {"agree": 2, "disagree": 0}, "on_each_pair's_order": {"agree": 0, "disagree": 0, "too_close_to_tell": 1}}, "all methods": {"on_each_member's_sign": {"agree": 2, "disagree": 0}, "on_each_pair's_order": {"agree": 0, "disagree": 0, "too_close_to_tell": 1}}, "HSE06-D3(BJ) against r²SCAN+rVV10": {"on_each_member's_sign": {"agree": 2, "disagree": 0}, "on_each_pair's_order": {"agree": 0, "disagree": 0, "too_close_to_tell": 1}, "mean_difference": 0.135, "mean_absolute_difference_as_percent_of_the_mean_size": 27.8, "mean_absolute_difference_in_changes_between_members_as_percent_of_their_mean_size": null}, "rev-vdW-DF2 against r²SCAN+rVV10": {"on_each_member's_sign": {"agree": 2, "disagree": 0}, "on_each_pair's_order": {"agree": 0, "disagree": 0, "too_close_to_tell": 1}, "mean_difference": 0.105, "mean_absolute_difference_as_percent_of_the_mean_size": 21.6, "mean_absolute_difference_in_changes_between_members_as_percent_of_their_mean_size": null}, "RPBE against r²SCAN+rVV10": {"on_each_member's_sign": {"agree": 2, "disagree": 0}, "on_each_pair's_order": {"agree": 0, "disagree": 0, "too_close_to_tell": 1}, "mean_difference": 0.265, "mean_absolute_difference_as_percent_of_the_mean_size": 54.6, "mean_absolute_difference_in_changes_between_members_as_percent_of_their_mean_size": null}}}, {"quantity": "the saddle's energy from the gas, in eV", "methods_and_checks": ["Plane-wave PAW DFT on slabs in the DFT code, with no zero-point terms. A learned potential proposed the structures, r²SCAN+rVV10 converged them, and any other method is a single point on those. This sort of step missed our check against measurements. Against 3 measured activation energies of hydrides' and HCl's sticking on Si(001) and Ge(001), with zero-point terms added and the lowest of our mechanisms for each, r²SCAN+rVV10 was off by 0.33 eV on average (98% of their mean size), and too low in each. On the same structures the error was 0.26 eV (77%) in HSE06-D3(BJ), 0.21 eV (62%) in rev-vdW-DF2, 0.19 eV (57%) in RPBE. An apparent activation energy of sticking is only a rough measure of the saddle's energy from the gas. RPBE has no dispersion term, so can put a state that dispersion binds, as it does a large adsorbed molecule, far too high. The methods' agreement is therefore also counted without it."], "members": [{"member": "Ge", "r²SCAN+rVV10": -0.06, "HSE06-D3(BJ)": -0.13, "rev-vdW-DF2": 0.14, "RPBE": 0.72}, {"member": "Ge₀.₈₇₅Sn₀.₁₂₅", "r²SCAN+rVV10": -0.05, "HSE06-D3(BJ)": -0.13, "rev-vdW-DF2": 0.16, "RPBE": 0.78}], "agreement": {"margin": 0.03, "all methods but RPBE": {"on_each_member's_sign": {"agree": 0, "disagree": 2}, "on_each_pair's_order": {"agree": 0, "disagree": 0, "too_close_to_tell": 1}}, "all methods": {"on_each_member's_sign": {"agree": 0, "disagree": 2}, "on_each_pair's_order": {"agree": 0, "disagree": 0, "too_close_to_tell": 1}}, "HSE06-D3(BJ) against r²SCAN+rVV10": {"on_each_member's_sign": {"agree": 2, "disagree": 0}, "on_each_pair's_order": {"agree": 0, "disagree": 0, "too_close_to_tell": 1}, "mean_difference": -0.075, "mean_absolute_difference_as_percent_of_the_mean_size": 136.4, "mean_absolute_difference_in_changes_between_members_as_percent_of_their_mean_size": null}, "rev-vdW-DF2 against r²SCAN+rVV10": {"on_each_member's_sign": {"agree": 0, "disagree": 2}, "on_each_pair's_order": {"agree": 0, "disagree": 0, "too_close_to_tell": 1}, "mean_difference": 0.205, "mean_absolute_difference_as_percent_of_the_mean_size": 372.7, "mean_absolute_difference_in_changes_between_members_as_percent_of_their_mean_size": null}, "RPBE against r²SCAN+rVV10": {"on_each_member's_sign": {"agree": 0, "disagree": 2}, "on_each_pair's_order": {"agree": 0, "disagree": 0, "too_close_to_tell": 1}, "mean_difference": 0.805, "mean_absolute_difference_as_percent_of_the_mean_size": 1463.6, "mean_absolute_difference_in_changes_between_members_as_percent_of_their_mean_size": null}}}, {"quantity": "the adsorption energy, in eV", "methods_and_checks": ["Plane-wave PAW DFT on slabs in the DFT code, with no zero-point terms. A learned potential proposed the structures, r²SCAN+rVV10 converged them, and any other method is a single point on those. This sort of step missed our check against measurements. Against 3 measured activation energies of hydrides' and HCl's sticking on Si(001) and Ge(001), with zero-point terms added and the lowest of our mechanisms for each, r²SCAN+rVV10 was off by 0.33 eV on average (98% of their mean size), and too low in each. On the same structures the error was 0.26 eV (77%) in HSE06-D3(BJ), 0.21 eV (62%) in rev-vdW-DF2, 0.19 eV (57%) in RPBE. An apparent activation energy of sticking is only a rough measure of the saddle's energy from the gas. RPBE has no dispersion term, so can put a state that dispersion binds, as it does a large adsorbed molecule, far too high. The methods' agreement is therefore also counted without it."], "members": [{"member": "Ge", "r²SCAN+rVV10": -0.54, "HSE06-D3(BJ)": -0.75, "rev-vdW-DF2": -0.43, "RPBE": 0.39}, {"member": "Ge₀.₈₇₅Sn₀.₁₂₅", "r²SCAN+rVV10": -0.53, "HSE06-D3(BJ)": -0.74, "rev-vdW-DF2": -0.44, "RPBE": 0.29}], "agreement": {"margin": 0.03, "all methods but RPBE": {"on_each_member's_sign": {"agree": 2, "disagree": 0}, "on_each_pair's_order": {"agree": 0, "disagree": 0, "too_close_to_tell": 1}}, "all methods": {"on_each_member's_sign": {"agree": 0, "disagree": 2}, "on_each_pair's_order": {"agree": 0, "disagree": 0, "too_close_to_tell": 1}}, "HSE06-D3(BJ) against r²SCAN+rVV10": {"on_each_member's_sign": {"agree": 2, "disagree": 0}, "on_each_pair's_order": {"agree": 0, "disagree": 0, "too_close_to_tell": 1}, "mean_difference": -0.21, "mean_absolute_difference_as_percent_of_the_mean_size": 39.3, "mean_absolute_difference_in_changes_between_members_as_percent_of_their_mean_size": null}, "rev-vdW-DF2 against r²SCAN+rVV10": {"on_each_member's_sign": {"agree": 2, "disagree": 0}, "on_each_pair's_order": {"agree": 0, "disagree": 0, "too_close_to_tell": 1}, "mean_difference": 0.1, "mean_absolute_difference_as_percent_of_the_mean_size": 18.7, "mean_absolute_difference_in_changes_between_members_as_percent_of_their_mean_size": null}, "RPBE against r²SCAN+rVV10": {"on_each_member's_sign": {"agree": 0, "disagree": 2}, "on_each_pair's_order": {"agree": 0, "disagree": 0, "too_close_to_tell": 1}, "mean_difference": 0.875, "mean_absolute_difference_as_percent_of_the_mean_size": 163.6, "mean_absolute_difference_in_changes_between_members_as_percent_of_their_mean_size": null}}}, {"quantity": "the reaction energy, in eV", "methods_and_checks": ["Plane-wave PAW DFT on slabs in the DFT code, with no zero-point terms. A learned potential proposed the structures, r²SCAN+rVV10 converged them, and any other method is a single point on those. This sort of step missed our check against measurements. Against 3 measured activation energies of hydrides' and HCl's sticking on Si(001) and Ge(001), with zero-point terms added and the lowest of our mechanisms for each, r²SCAN+rVV10 was off by 0.33 eV on average (98% of their mean size), and too low in each. On the same structures the error was 0.26 eV (77%) in HSE06-D3(BJ), 0.21 eV (62%) in rev-vdW-DF2, 0.19 eV (57%) in RPBE. An apparent activation energy of sticking is only a rough measure of the saddle's energy from the gas. RPBE has no dispersion term, so can put a state that dispersion binds, as it does a large adsorbed molecule, far too high. The methods' agreement is therefore also counted without it."], "members": [{"member": "Ge", "r²SCAN+rVV10": -1.79, "HSE06-D3(BJ)": -1.95, "rev-vdW-DF2": -1.41, "RPBE": -0.78}, {"member": "Ge₀.₈₇₅Sn₀.₁₂₅", "r²SCAN+rVV10": -1.79, "HSE06-D3(BJ)": -1.95, "rev-vdW-DF2": -1.38, "RPBE": -0.72}], "agreement": {"margin": 0.03, "all methods but RPBE": {"on_each_member's_sign": {"agree": 2, "disagree": 0}, "on_each_pair's_order": {"agree": 0, "disagree": 0, "too_close_to_tell": 1}}, "all methods": {"on_each_member's_sign": {"agree": 2, "disagree": 0}, "on_each_pair's_order": {"agree": 0, "disagree": 0, "too_close_to_tell": 1}}, "HSE06-D3(BJ) against r²SCAN+rVV10": {"on_each_member's_sign": {"agree": 2, "disagree": 0}, "on_each_pair's_order": {"agree": 0, "disagree": 0, "too_close_to_tell": 1}, "mean_difference": -0.16, "mean_absolute_difference_as_percent_of_the_mean_size": 8.9, "mean_absolute_difference_in_changes_between_members_as_percent_of_their_mean_size": null}, "rev-vdW-DF2 against r²SCAN+rVV10": {"on_each_member's_sign": {"agree": 2, "disagree": 0}, "on_each_pair's_order": {"agree": 0, "disagree": 0, "too_close_to_tell": 1}, "mean_difference": 0.395, "mean_absolute_difference_as_percent_of_the_mean_size": 22.1, "mean_absolute_difference_in_changes_between_members_as_percent_of_their_mean_size": null}, "RPBE against r²SCAN+rVV10": {"on_each_member's_sign": {"agree": 2, "disagree": 0}, "on_each_pair's_order": {"agree": 0, "disagree": 0, "too_close_to_tell": 1}, "mean_difference": 1.04, "mean_absolute_difference_as_percent_of_the_mean_size": 58.1, "mean_absolute_difference_in_changes_between_members_as_percent_of_their_mean_size": null}}}]}